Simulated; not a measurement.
{"material": "YScO₃/K₀.₅Na₀.₅Ta₀.₂₅Nb₀.₇₅O₃ on YScO₃(001)", "family": "junctions of perovskite oxides", "design": {"substrate": "YScO3", "face": "001", "first": "YScO3", "second": "K0.5Na0.5Ta0.25Nb0.75O3"}, "junction": "YScO₃/K₀.₅Na₀.₅Ta₀.₂₅Nb₀.₇₅O₃ on YScO₃(001)", "structure": "perovskite", "substrate": "YScO₃", "face": "(001)", "method": {"program": "dft", "version": "0.2.0 for most permittivities and relaxations of superlattices", "settings": "PAW at 520 eV. Each layer is relaxed in r²SCAN as a strained bulk crystal. Its band edges are those of a dielectric-dependent hybrid, which is PBE0 with its share of exact exchange set once to the inverse of the layer's electronic permittivity in r²SCAN. r²SCAN adds the shifts from a finer k-mesh and from spin–orbit coupling. The potentials at the atoms of an r²SCAN superlattice line up the two layers, whose middles are held while the interfaces relax, and the barriers are the mean of its two interfaces'."}, "check_against_measurements": {"summary": "The barrier for holes was compared with five measured junctions (Schafranek et al., 2011; Treske et al., 2015; Baniecki et al., 2017; Kim et al., 2019; Hoffmann et al., 2026), which are too few for a verdict. Two of the five are photoemission values that their authors think 0.3 and 0.4 eV too small, and two more junctions were left out since laboratories disagree. Its mean error was 0.58 eV in a value, more than the measured values' mean size of 0.34 eV, and 0.43 eV in a change between two junctions, which beats predicting no change (0.73 eV) only through one of the five. Two barriers calculated as 1.1 eV were measured as 0.16 and 0.30 eV, and one calculated as −0.54 eV as 0.15 eV. HSE06, which hadn't been chosen beforehand, did better on the same five, with 0.37 eV in a value and 0.16 eV in a change. The barrier for electrons did worse than predicting no change, with a mean error of 1.2 eV on six junctions, whose values were derived from valence offsets and gaps, or from tunnelling fits that their authors call underestimates (Kim et al., 2017 and 2019; Cho et al., 2021). Alloys and the gaps are unchecked.", "properties": {"barrier for holes": {"bar": "missed, with too few cases, an error in a change of 0.43 eV, against a bar of 0.35 and 0.73 for predicting no change, and an error in a value of 0.58 eV, against a bar of 0.17", "least_change_taken_as_resolved": "0.75 eV"}}, "failed": {"barrier for electrons": "an error in a change of 0.83 eV, against a bar of 0.13 and 0.27 for predicting no change"}}, "warnings": "An alloy is one small ordered cell, the interfaces are undoped, and the atoms don't vibrate. Whether a layer could be grown, or would relax its strain, separate or take another structure, is untested. Each bulk layer keeps a centre of inversion, so a ferroelectric is calculated unpolarised. The superlattice's free planes can polarise. In five junctions with a titanate, barring their moves in the plane changed the r²SCAN line-up by up to 0.05 eV. Relaxed in the DFT code's r²SCAN, eleven alloys' lattice constants lay from 0.1% below to 0.8% above the interpolated ones, so an alloy's strains can be out by that much. Two B cations in equal amounts are in rock-salt order, whose gap may be far from a random alloy's. The layers share an AO plane at one interface and a BO₂ plane at the other, and the barriers are the mean of the two. Those planes leave no charge even where the cations' valences differ, so any electron gas is left out.", "definitions": "The barrier for electrons is the second layer's conduction edge less the first's, and that for holes is the first's valence edge less the second's. Of the four methods, the last is the result, and the only one that the check against measurements speaks of. The substrate only sets the lattice in the plane. Strain is positive under tension, against a lattice that in an alloy is interpolated linearly between calculated ones.", "barriers_from_the_first_layer_into_the_second_eV": {"r²SCAN": {"electrons": -3.021, "holes": 0.205}, "HSE06": {"electrons": -3.374, "holes": 0.198}, "dielectric-dependent hybrid": {"electrons": -3.464, "holes": -0.052}, "that hybrid with spin–orbit coupling": {"electrons": -3.482, "holes": -0.05}}, "calculated_alignment": "between straddling and staggered, as one barrier is under 0.1 eV", "layers": [{"material": "YScO₃", "is_an_ordered_model_of_an_alloy": false, "strains_along_the_cell_vectors_in_the_plane_percent": [0.0, 0.0], "principal_strains_in_the_plane_percent": [0.0, 0.0], "strain_along_the_growth_percent": 0.3, "mean_bonds_A": {"Sc–O": 2.1}, "mean_B_O_B_angles_degrees": {"in the plane": 141.5, "across the plane": 136.8}, "electronic_permittivity_r2scan": 4.35, "share_of_exact_exchange": 0.23, "orbitals_of_the_edges_r2scan": {"valence": {"O 2p": 0.987, "Y 4d": 0.008}, "conduction": {"O 2p": 0.058, "Sc 3d": 0.831, "Y 4d": 0.11}}, "gap_eV": {"r²SCAN": 4.918, "HSE06": 6.171, "dielectric-dependent hybrid": 6.722, "that hybrid with spin–orbit coupling": 6.718}, "structure_before_relaxing_A": {"symbols": ["O", "O", "O", "O", "O", "O", "O", "O", "O", "O", "O", "O", "Sc", "Sc", "Sc", "Sc", "Y", "Y", "Y", "Y"], "cell": [[5.574, 0.0, 0.0], [0.0, 5.574, 0.0], [0.0, 0.0, 7.883]], "positions": [[1.25415, 1.53285, -0.197071], [4.04115, 1.25415, 0.197071], [1.53285, 4.31985, -0.197071], [4.31985, 4.04115, 0.197071], [0.278706, 0.0, 1.97075], [2.508294, 2.787, 1.97075], [1.25415, 1.53285, 4.138571], [4.04115, 1.25415, 3.744429], [1.53285, 4.31985, 4.138571], [4.31985, 4.04115, 3.744429], [-0.278706, 0.0, 5.91225], [3.065706, 2.787, 5.91225], [0.0, 0.0, 0.0], [2.787, 2.787, 0.0], [0.0, 0.0, 3.9415], [2.787, 2.787, 3.9415], [2.787, 0.0, 1.97075], [0.0, 2.787, 1.97075], [2.787, 0.0, 5.91225], [0.0, 2.787, 5.91225]]}, "structure_after_relaxing_A": {"symbols": ["O", "O", "O", "O", "O", "O", "O", "O", "O", "O", "O", "O", "Sc", "Sc", "Sc", "Sc", "Y", "Y", "Y", "Y"], "cell": [[5.574, 0.0, 0.0], [0.0, 5.574, 0.0], [0.0, 0.0, 7.906434]], "positions": [[1.086881, 1.703846, 7.373355], [3.873881, 1.083154, 0.53308], [1.700119, 4.490846, 7.373355], [4.487119, 3.870154, 0.53308], [0.717522, 0.310074, 1.976609], [2.069478, 3.097074, 1.976609], [1.086881, 1.703846, 4.486297], [3.873881, 1.083154, 3.420137], [1.700119, 4.490846, 4.486297], [4.487119, 3.870154, 3.420137], [4.856478, -0.310074, 5.929826], [3.504522, 2.476926, 5.929826], [0.0, 0.0, 0.0], [2.787, 2.787, 0.0], [-0.0, 0.0, 3.953217], [2.787, 2.787, 3.953217], [2.878202, -0.311174, 1.976609], [-0.091202, 2.475826, 1.976609], [2.695798, 0.311174, 5.929826], [0.091202, 3.098174, 5.929826]]}}, {"material": "K₀.₅Na₀.₅Ta₀.₂₅Nb₀.₇₅O₃", "is_an_ordered_model_of_an_alloy": true, "strains_along_the_cell_vectors_in_the_plane_percent": [0.07, 0.07], "principal_strains_in_the_plane_percent": [0.07, 0.07], "strain_along_the_growth_percent": 1.01, "mean_bonds_A": {"Ta–O": 1.977, "Nb–O": 1.979}, "mean_B_O_B_angles_degrees": {"in the plane": 175.3, "across the plane": 175.8}, "electronic_permittivity_r2scan": 5.35, "share_of_exact_exchange": 0.187, "orbitals_of_the_edges_r2scan": {"valence": {"O 2p": 0.998}, "conduction": {"Ta 5d": 0.01, "Nb 4d": 0.988}}, "gap_eV": {"r²SCAN": 2.102, "HSE06": 2.996, "dielectric-dependent hybrid": 3.206, "that hybrid with spin–orbit coupling": 3.186}, "structure_before_relaxing_A": {"symbols": ["O", "O", "O", "O", "O", "O", "O", "O", "O", "O", "O", "O", "Ta", "Nb", "Nb", "Nb", "K", "Na", "K", "Na"], "cell": [[5.574, 0.0, 0.0], [0.0, 5.574, 0.0], [0.0, 0.0, 7.874607]], "positions": [[1.25415, 1.53285, -0.196844], [4.04115, 1.25415, 0.196844], [1.53285, 4.31985, -0.196844], [4.31985, 4.04115, 0.196844], [0.278729, 0.0, 1.968652], [2.508271, 2.787, 1.968652], [1.25415, 1.53285, 4.134148], [4.04115, 1.25415, 3.740459], [1.53285, 4.31985, 4.134148], [4.31985, 4.04115, 3.740459], [-0.278729, 0.0, 5.905956], [3.065729, 2.787, 5.905956], [0.0, 0.0, 0.0], [2.787, 2.787, 0.0], [0.0, 0.0, 3.937304], [2.787, 2.787, 3.937304], [2.787, 0.0, 1.968652], [0.0, 2.787, 1.968652], [2.787, 0.0, 5.905956], [0.0, 2.787, 5.905956]]}, "structure_after_relaxing_A": {"symbols": ["O", "O", "O", "O", "O", "O", "O", "O", "O", "O", "O", "O", "Ta", "Nb", "Nb", "Nb", "K", "Na", "K", "Na"], "cell": [[5.574, 0.0, 0.0], [0.0, 5.574, 0.0], [0.000101, -0.00074, 7.957746]], "positions": [[1.345052, 1.440364, 7.886146], [4.156536, 1.368982, 0.00187], [1.417565, 4.204278, 7.955876], [4.22905, 4.132896, 0.0716], [0.042124, 0.058664, 1.987894], [2.725295, 2.74699, 1.990284], [1.322057, 1.464192, 4.051658], [4.135266, 1.347214, 3.97699], [1.438835, 4.226046, 3.980756], [4.252044, 4.109067, 3.906088], [5.531977, -0.059405, 5.969852], [2.848807, 2.82627, 5.967462], [0.0, 0.0, 0.0], [2.787, 2.787, 0.0], [5.1e-05, -0.00037, 3.978873], [2.787051, 2.78663, 3.978873], [2.791747, -0.005257, 1.990297], [0.009869, 2.776578, 1.995925], [2.782354, 0.004517, 5.967449], [-0.009768, 2.796682, 5.961821]]}}], "superlattice": {"thicknesses_A": {"K₀.₅Na₀.₅Ta₀.₂₅Nb₀.₇₅O₃": 21.9, "YScO₃": 25.7}, "atoms_held": [1, 3, 6, 8, 11, 14, 17, 20, 23, 26, 29, 31, 34, 36, 39, 42, 45, 48, 51, 53, 56, 59, 63, 66, 70, 73, 76, 79, 82, 85, 89, 92, 95, 98, 102, 105, 108, 111, 115, 118], "structure_before_relaxing_A": {"symbols": ["O", "O", "O", "O", "O", "O", "O", "O", "O", "O", "O", "O", "O", "O", "O", "O", "O", "O", "O", "O", "O", "O", "O", "O", "O", "O", "O", "O", "O", "O", "O", "O", "O", "Ta", "Ta", "Ta", "Nb", "Nb", "Nb", "Nb", "Nb", "Nb", "Nb", "Nb", "K", "K", "K", "Na", "Na", "Na", "K", "K", "Na", "Na", "Na", "O", "O", "O", "O", "O", "O", "O", "O", "O", "O", "O", "O", "O", "O", "O", "O", "O", "O", "O", "O", "O", "O", "O", "O", "O", "O", "O", "O", "O", "O", "O", "O", "O", "O", "O", "O", "O", "O", "O", "Sc", "Sc", "Sc", "Sc", "Sc", "Sc", "Sc", "Sc", "Sc", "Sc", "Sc", "Sc", "Sc", "Y", "Y", "Y", "Y", "Y", "Y", "Y", "Y", "Y", "Y", "Y", "Y", "Y"], "cell": [[5.574, 0.0, 0.0], [0.0, 5.574, 0.0], [0.000278, -0.002035, 47.579712]], "positions": [[1.345229, 1.439069, 47.508112], [1.345052, 1.440364, 7.886146], [1.345153, 1.439624, 15.843892], [4.156637, 1.368242, 7.959616], [4.156738, 1.367502, 15.917362], [1.417742, 4.202983, 47.577842], [1.417565, 4.204278, 7.955876], [1.417666, 4.203538, 15.913622], [4.229151, 4.132156, 8.029346], [4.229252, 4.131416, 15.987092], [0.042124, 0.058664, 1.987894], [0.042225, 0.057924, 9.94564], [0.042326, 0.057184, 17.903386], [2.725295, 2.74699, 1.990284], [2.725396, 2.74625, 9.94803], [2.725497, 2.74551, 17.905776], [1.322057, 1.464192, 4.051658], [1.322158, 1.463452, 12.009404], [1.322259, 1.462712, 19.96715], [4.135266, 1.347214, 3.97699], [4.135367, 1.346474, 11.934736], [4.135468, 1.345734, 19.892482], [1.438835, 4.226046, 3.980756], [1.438936, 4.225306, 11.938502], [1.439037, 4.224566, 19.896248], [4.252044, 4.109067, 3.906088], [4.252145, 4.108327, 11.863834], [4.252246, 4.107587, 19.82158], [5.531977, 5.514595, 5.969852], [5.532078, 5.513855, 13.927598], [2.848807, 2.82627, 5.967462], [2.848908, 2.82553, 13.925208], [2.849009, 2.82479, 21.882954], [-0.0, 0.0, 0.0], [0.000101, 5.57326, 7.957746], [0.000202, 5.57252, 15.915492], [2.787101, 2.78626, 7.957746], [2.787202, 2.78552, 15.915492], [5.1e-05, 5.57363, 3.978873], [0.000152, 5.57289, 11.936619], [0.000253, 5.57215, 19.894365], [2.787051, 2.78663, 3.978873], [2.787152, 2.78589, 11.936619], [2.787253, 2.78515, 19.894365], [2.791747, 5.568743, 1.990297], [2.791848, 5.568003, 9.948043], [2.791949, 5.567263, 17.905789], [0.009869, 2.776578, 1.995925], [0.00997, 2.775838, 9.953671], [0.010071, 2.775098, 17.911417], [2.782354, 0.004517, 5.967449], [2.782455, 0.003777, 13.925195], [5.564232, 2.796682, 5.961821], [5.564333, 2.795942, 13.919567], [5.564434, 2.795202, 21.877313], [1.087159, 1.701811, 23.327331], [1.087159, 1.701811, 31.233765], [1.087159, 1.701811, 39.140199], [3.874159, 1.081119, 24.39349], [3.874159, 1.081119, 32.299924], [3.874159, 1.081119, 40.206358], [3.873881, 1.083154, 0.53308], [1.700397, 4.488811, 23.327331], [1.700397, 4.488811, 31.233765], [1.700397, 4.488811, 39.140199], [4.487397, 3.868119, 24.39349], [4.487397, 3.868119, 32.299924], [4.487397, 3.868119, 40.206358], [4.487119, 3.870154, 0.53308], [0.7178, 0.308039, 25.837019], [0.7178, 0.308039, 33.743453], [0.7178, 0.308039, 41.649887], [2.069756, 3.095039, 25.837019], [2.069756, 3.095039, 33.743453], [2.069756, 3.095039, 41.649887], [1.087159, 1.701811, 28.346707], [1.087159, 1.701811, 36.253141], [1.087159, 1.701811, 44.159575], [3.874159, 1.081119, 27.280547], [3.874159, 1.081119, 35.186981], [3.874159, 1.081119, 43.093415], [1.700397, 4.488811, 28.346707], [1.700397, 4.488811, 36.253141], [1.700397, 4.488811, 44.159575], [4.487397, 3.868119, 27.280547], [4.487397, 3.868119, 35.186981], [4.487397, 3.868119, 43.093415], [4.856756, 5.261891, 21.883802], [4.856756, 5.261891, 29.790236], [4.856756, 5.261891, 37.69667], [4.856756, 5.261891, 45.603104], [3.5048, 2.474891, 29.790236], [3.5048, 2.474891, 37.69667], [3.5048, 2.474891, 45.603104], [0.000278, 5.571965, 23.86041], [0.000278, 5.571965, 31.766844], [0.000278, 5.571965, 39.673278], [2.787278, 2.784965, 23.86041], [2.787278, 2.784965, 31.766844], [2.787278, 2.784965, 39.673278], [2.787, 2.787, -0.0], [0.000278, 5.571965, 27.813627], [0.000278, 5.571965, 35.720061], [0.000278, 5.571965, 43.626495], [2.787278, 2.784965, 27.813627], [2.787278, 2.784965, 35.720061], [2.787278, 2.784965, 43.626495], [2.87848, 5.260791, 25.837019], [2.87848, 5.260791, 33.743453], [2.87848, 5.260791, 41.649887], [5.483076, 2.473791, 25.837019], [5.483076, 2.473791, 33.743453], [5.483076, 2.473791, 41.649887], [2.696076, 0.309139, 21.883802], [2.696076, 0.309139, 29.790236], [2.696076, 0.309139, 37.69667], [2.696076, 0.309139, 45.603104], [0.09148, 3.096139, 29.790236], [0.09148, 3.096139, 37.69667], [0.09148, 3.096139, 45.603104]]}, "structure_after_relaxing_A": {"symbols": ["O", "O", "O", "O", "O", "O", "O", "O", "O", "O", "O", "O", "O", "O", "O", "O", "O", "O", "O", "O", "O", "O", "O", "O", "O", "O", "O", "O", "O", "O", "O", "O", "O", "Ta", "Ta", "Ta", "Nb", "Nb", "Nb", "Nb", "Nb", "Nb", "Nb", "Nb", "K", "K", "K", "Na", "Na", "Na", "K", "K", "Na", "Na", "Na", "O", "O", "O", "O", "O", "O", "O", "O", "O", "O", "O", "O", "O", "O", "O", "O", "O", "O", "O", "O", "O", "O", "O", "O", "O", "O", "O", "O", "O", "O", "O", "O", "O", "O", "O", "O", "O", "O", "O", "Sc", "Sc", "Sc", "Sc", "Sc", "Sc", "Sc", "Sc", "Sc", "Sc", "Sc", "Sc", "Sc", "Y", "Y", "Y", "Y", "Y", "Y", "Y", "Y", "Y", "Y", "Y", "Y", "Y"], "cell": [[5.574, 0.0, 0.0], [0.0, 5.574, 0.0], [0.000278, -0.002035, 47.579712]], "positions": [[1.151714, 1.498117, 47.060092], [1.345052, 1.440364, 7.886146], [1.341089, 1.435174, 15.792749], [4.156637, 1.368242, 7.959616], [4.158821, 1.383892, 15.969251], [1.618875, 4.410021, 47.055735], [1.417565, 4.204278, 7.955876], [1.390358, 4.185299, 15.879299], [4.229151, 4.132156, 8.029346], [4.204827, 4.143645, 16.029481], [0.17485, 0.13222, 1.947906], [0.042225, 0.057924, 9.94564], [0.157884, 0.07615, 17.903583], [2.526177, 2.74906, 2.054464], [2.725396, 2.74625, 9.94803], [2.550574, 2.74155, 17.920442], [1.241974, 1.507516, 4.141736], [1.322158, 1.463452, 12.009404], [1.286337, 1.468103, 20.218753], [4.075648, 1.302243, 3.931453], [4.135367, 1.346474, 11.934736], [3.993879, 1.120371, 19.761461], [1.416735, 4.25738, 4.033089], [1.438936, 4.225306, 11.938502], [1.747566, 4.403888, 20.237357], [4.250376, 4.10047, 3.848109], [4.252145, 4.108327, 11.863834], [4.522069, 3.872619, 19.536781], [5.492701, 5.500812, 5.976178], [5.532078, 5.513855, 13.927598], [2.838381, 2.832546, 5.98086], [2.848908, 2.82553, 13.925208], [3.311971, 2.633061, 21.743839], [-0.053661, -0.022529, 0.034769], [0.000101, 5.57326, 7.957746], [0.017352, 5.573918, 15.922833], [2.787101, 2.78626, 7.957746], [2.787951, 2.784468, 15.918664], [0.088901, 5.586959, 4.024426], [0.000152, 5.57289, 11.936619], [-0.012487, 5.669011, 19.928774], [2.871559, 2.775006, 3.933899], [2.787152, 2.78589, 11.936619], [2.939253, 2.934317, 19.893316], [2.801858, 5.507684, 2.041601], [2.791848, 5.568003, 9.948043], [2.78634, 5.567445, 17.849124], [0.104828, 2.758321, 2.16182], [0.00997, 2.775838, 9.953671], [0.078094, 2.774537, 17.727296], [2.80233, 0.005642, 5.982272], [2.782455, 0.003777, 13.925195], [5.663879, 2.823024, 6.012702], [5.564333, 2.795942, 13.919567], [5.669989, 2.989914, 21.890252], [1.257083, 1.607553, 23.269283], [1.087159, 1.701811, 31.233765], [1.09109, 1.702009, 39.140856], [3.961242, 1.101895, 24.198243], [3.874159, 1.081119, 32.299924], [3.890695, 1.092455, 40.224368], [3.904273, 0.964768, 0.043617], [1.90517, 4.596319, 23.421284], [1.700397, 4.488811, 31.233765], [1.7006, 4.487145, 39.136487], [4.506202, 3.915443, 24.415214], [4.487397, 3.868119, 32.299924], [4.485834, 3.876887, 40.210799], [4.682602, 3.781756, 0.224407], [0.753418, 0.311847, 25.806122], [0.7178, 0.308039, 33.743453], [0.738728, 0.310854, 41.645809], [2.084899, 3.098781, 25.80784], [2.069756, 3.095039, 33.743453], [2.068052, 3.095192, 41.642543], [1.124512, 1.683254, 28.344176], [1.087159, 1.701811, 36.253141], [1.105608, 1.684139, 44.183325], [3.925688, 1.114653, 27.166192], [3.874159, 1.081119, 35.186981], [3.891228, 1.066419, 43.12239], [1.69361, 4.465758, 28.359825], [1.700397, 4.488811, 36.253141], [1.73492, 4.49134, 44.144736], [4.508401, 3.873309, 27.268787], [4.487397, 3.868119, 35.186981], [4.502193, 3.863897, 43.090305], [5.049794, 5.339411, 21.757934], [4.857932, 5.269047, 29.774595], [4.856756, 5.261891, 37.69667], [4.962675, 5.262465, 45.601187], [3.516588, 2.465917, 29.774383], [3.5048, 2.474891, 37.69667], [3.463739, 2.534799, 45.568845], [0.126886, 5.536498, 23.839132], [0.000278, 5.571965, 31.766844], [0.007375, 5.572996, 39.667981], [2.777594, 2.814985, 23.851777], [2.787278, 2.784965, 31.766844], [2.788766, 2.787474, 39.670393], [2.885033, 2.806144, 0.012771], [0.022375, 5.574506, 27.783238], [0.000278, 5.571965, 35.720061], [0.046908, 5.552263, 43.602353], [2.806148, 2.793179, 27.788233], [2.787278, 2.784965, 35.720061], [2.783723, 2.783098, 43.613575], [2.941666, 5.276389, 25.711562], [2.87848, 5.260791, 33.743453], [2.901932, 5.256838, 41.660264], [5.485855, 2.480601, 25.801509], [5.483076, 2.473791, 33.743453], [5.482326, 2.470725, 41.640857], [2.777973, 0.384208, 21.976669], [2.688681, 0.30537, 29.785936], [2.696076, 0.309139, 37.69667], [2.732923, 0.317914, 45.599519], [0.105599, 3.09852, 29.76428], [0.09148, 3.096139, 37.69667], [0.085111, 3.051324, 45.64423]]}}, "run_times": ["r²SCAN relaxation of a strained layer in the DFT code, 4 runs (20 atoms): 25 to 100 s each on 16 vCPUs (AMD EPYC, Intel Xeon).", "r²SCAN bands and permittivity of a strained layer in the DFT code, 2 runs (20 atoms): 109 to 191 s each on 16 vCPUs (AMD EPYC, Intel Xeon).", "r²SCAN, HSE06, dielectric-dependent hybrid and spin–orbit levels of a strained layer in the DFT code, 2 runs (20 atoms): 208 to 239 s each on 16 vCPUs (AMD EPYC, Intel Xeon).", "r²SCAN relaxation of the superlattice (120 atoms): 230 s on 16 vCPUs (AMD EPYC)."]}